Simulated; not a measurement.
{"formula": "CeCu2Cl6", "space_group": "R3", "property": "effective masses", "method": {"name": "r²SCAN+rVV10 without spin–orbit coupling or phonons, as the bare bands' conductivity masses, averaged over each edge's carriers at 300 K", "program": "The DFT code and BoltzTraP2 26.3.1"}, "notes": ["A carrier's mass is the harmonic mean over directions.", "The distance to the next band is the least at one k-point, among the states within 0.1 eV of the edge.", "Values are capped at 50 mₑ. A heavier mass is only rough, and the interpolation's noise can make it far too light.", "Coordinates of k are in the reciprocal axes of the conventional cell.", "The remaining notes are on the crystal's structure and ground state.", "r²SCAN binds monovalent Cu in halides too weakly against divalent Cu and the metal, by 0.3 to 0.5 eV for each Cu atom in our tests against measurement. So it makes the real CuCl, CuBr and CuI unstable, and halides with less Cu too stable.", "r²SCAN+rVV10 puts Cu's and Ag's filled d levels too high, so such a compound's gap is typically 1 to 2 eV too narrow, and can close."], "caution": "Some of these results are doubtful; see the notes after them.", "values": {"electron_mass_mₑ": "over 50", "electron_masses_by_direction_mₑ": {"in the ab plane": "over 50", "along c": "over 50"}, "electron_density_of_states_mass_mₑ": "over 50", "conduction_bottom_at": "Γ", "distance_to_the_next_conduction_band_eV": 0.08, "hole_mass_mₑ": 17, "hole_masses_by_direction_mₑ": {"in the ab plane": 12, "along c": "over 50"}, "hole_density_of_states_mass_mₑ": 16, "effective_density_of_valence_states_at_300_K_per_cm3": 1.6e+21, "valence_top_at": "near k = (0, 0, 0.67)", "distance_to_the_next_valence_band_eV": 0.0}, "structure": {"cell": {"a": 6.46, "c": 18.313}, "sites": [["Ce", "3a", 0, 0, 0], ["Cu", "3a", 0, 0, 0.2597], ["Cu", "3a", 0, 0, 0.4106], ["Cl", "9b", -0.0117, 0.3302, 0.9159], ["Cl", "9b", 0.0068, 0.6753, 0.7534]], "relaxed_in": "r²SCAN+rVV10", "starting_structure": "a calculated one from the Alexandria database"}, "ground_state": {"method": "r²SCAN+rVV10", "program": "dft", "energy_above_hull_meV_per_atom": 84, "magnetic_order": "none"}, "notes_on_the_results": {"notes": ["The conduction band comes within 0.02 eV of its bottom at a point near k = (0, 0, 0.67) too.", "Electrons, whose edge lies at Γ: 2300 mₑ in the ab plane and 41000 along c, with a harmonic mean of 3300. Their band comes within 0.02 eV of that edge at a point near k = (0, 0, 0.67), where the gap counts as direct. Their density-of-states mass, with all bands and valleys, is 50 mₑ. At the edge's own wavevector, the next band lies 0.09 eV higher. Among the states within 0.1 eV of the edge, that vertical distance falls to about 0.08 eV.", "Holes, whose edge lies at a point near k = (0, 0, 0.67): 12.5 mₑ in the ab plane and 77 along c, with a harmonic mean of 17.3. Their density-of-states mass, with all bands and valleys, is 15.9 mₑ. At the edge's own wavevector, the next band lies 0.03 eV lower. Among the states within 0.1 eV of the edge, that vertical distance falls to zero.", "HSE06 puts the conduction bottom at zone-boundary point k = (0.5, 0, 0.5), so the electrons' masses may differ from these.", "With spin–orbit coupling the conduction bottom is at a point near k = (0, 0, 1.2), so the electrons' masses may differ from these.", "The gap of these bands, 0.61 eV, is well under HSE06's with spin–orbit coupling, 1.52, so their edges may be other states than the real ones, or have other shapes.", "The conduction band may be cerium's 4f, which r²SCAN misplaces."], "on_the_method": {"known_error": "We have no test on bands as narrow as its electrons' and holes', whose masses depend strongly on the functional, and whose real carriers often hop as small polarons."}}, "run_times": {"this_property": ["r²SCAN+rVV10 single point with band energies, 2 runs (9 atoms, 100 k-points): 12 s (bands at 2 k-points) and 42 s (bands at 43 k-points) on 4 vCPUs (Intel Xeon).", "r²SCAN+rVV10 single point with band energies, 3 runs (9 atoms, 100 k-points): from 13 s (bands at 116 k-points) to 24 s (bands at 320 k-points) on 16 vCPUs (Intel Xeon), summing to 60 s.", "BoltzTraP2, band interpolation and Boltzmann transport (9 atoms, 12 bands, 139 irreducible k-points): 7 s on 4 vCPUs (AMD EPYC).", "Together these used 20 vCPU-minutes."]}}